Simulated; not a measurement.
{"formula": "Co5ZnAl4", "space_group": "P4/mmm", "property": "altermagnetism and spin splitting", "method": {"name": "r²SCAN", "program": "dft", "known_error": "Its classing of a given order agreed with a second analysis for all 137 antiferromagnets in our tests, so it is as sure as the calculated order and structure."}, "notes": ["The remaining notes are on the crystal's structure and ground state.", "r²SCAN puts the magnetic metals Cr, Fe and Co too low in energy beside many of their compounds, so one that has been made can seem unstable, most of all where that element is among its competing phases."], "caution": "The crystal's structure or ground state is in some doubt; see the notes after the results.", "values": {"is_altermagnet": false, "largest_spin_moment_within_a_sphere_μB": 0.87}, "structure": {"cell": {"a": 2.849, "c": 14.083}, "sites": [["Co", "1a", 0, 0, 0], ["Co", "2g", 0, 0, 0.1989], ["Co", "2g", 0, 0, 0.3976], ["Zn", "1d", 0.5, 0.5, 0.5], ["Al", "2h", 0.5, 0.5, 0.1001], ["Al", "2h", 0.5, 0.5, 0.3008]], "relaxed_in": "r²SCAN", "starting_structure": "a calculated one from the Alexandria database"}, "ground_state": {"method": "r²SCAN", "program": "dft", "energy_above_hull_meV_per_atom": 32, "magnetic_order": "antiferromagnetic"}, "notes_on_the_results": {"notes": ["In the calculated order, spins are opposed in all of the Co2–Co3 pairs at 2.80 Å and in all of the Co1–Co2 pairs at 2.80 Å. An element's sites are numbered as they come in the structure. The real crystal's pattern can be another.", "It isn't an altermagnet, since a translation takes one spin's atoms to the other's, which makes the two spins' bands the same at every k-point. None of the orders that were searched is one.", "The remaining notes are on the crystal's structure and ground state.", "DFT often gives a metal weak moments that the real one lacks, so this one's may not be real.", "In its magnetic order, a distortion strains the crystal by up to 1.3%, which is averaged out in the structure that is given."]}}